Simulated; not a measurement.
{"formula": "Mg2IrBi", "space_group": "P4/mmm", "property": "band gap", "method": {"name": "HSE06, without phonons or spin–orbit coupling, but for the values that name the coupling", "program": "dft", "known_error": "In our tests HSE06 closed several narrow gaps, of up to 0.3 eV, and an optical one of 0.75 eV. A zero can also be false where the real crystal has a lower symmetry."}, "values": {"band_gap_eV": 0.0, "band_gap_with_spin_orbit_eV": 0.0}, "structure": {"cell": {"a": 3.192, "c": 8.074}, "sites": [["Mg", "2g", 0, 0, 0.1801], ["Ir", "1c", 0.5, 0.5, 0], ["Bi", "1d", 0.5, 0.5, 0.5]], "relaxed_in": "r²SCAN", "starting_structure": "a calculated one from the Alexandria database"}, "ground_state": {"method": "r²SCAN", "program": "dft", "energy_above_hull_meV_per_atom": 95, "band_gap_eV": 0.0, "band_gap_with_spin_orbit_eV": 0.0, "magnetic_order": "none"}, "notes_on_the_results": {"notes": ["When HSE06 is made self-consistent with spin–orbit coupling, there is still no gap."]}, "run_times": {"this_property": ["HSE06 single point with band energies (4 atoms, 216 k-points, bands at 6 k-points): 11 s on 16 vCPUs (AMD EPYC).", "r²SCAN+SOC single point with band energies (4 atoms, 324 k-points, with a search for the band edges over many further k-points): 8 s on 16 vCPUs (AMD EPYC).", "HSE06+SOC single point with band energies (4 atoms, 216 k-points, bands at 4 k-points): 59 s on 16 vCPUs (AMD EPYC).", "Together these used 21 vCPU-minutes."]}}